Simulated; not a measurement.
{"formula": "Ba5InSe6", "space_group": "C2/m", "property": "Bader charges", "method": {"name": "r²SCAN+rVV10, with Bader's analysis of the density", "program": "our DFT code", "known_error": "In our tests on over 100 crystals, our DFT code's and VASP's mean charges of an element differed by 0.01 e in the median, and by about 0.3 e at most, in perchlorates, where our DFT code's match a calculation with all the electrons."}, "notes": ["A Bader charge is not an oxidation state: in a salt it's usually smaller, and in an alloy it also counts how the atoms share the space.", "Our own script averages the atoms' charges, and gives any maximum of the density on a bond between two like atoms of a non-metal or metalloid to those atoms.", "The remaining notes are on the crystal's structure and ground state.", "r²SCAN+rVV10 can choose the wrong magnetic order, or give one to a crystal that really has none."], "caution": "The crystal's structure or ground state is in some doubt; see the notes after the results.", "values": {"mean_charges_e": {"Ba": 1.43, "In": 0.88, "Se": -1.34}, "mean_basin_volumes_Å3": {"Ba": 28.2, "In": 25.4, "Se": 41.2}}, "structure": {"cell": {"a": 7.974, "b": 13.807, "c": 7.969, "beta": 109.51}, "sites": [["Ba", "2a", 0, 0, 0], ["Ba", "4g", 0, 0.3332, 0], ["Ba", "4h", 0, 0.1665, 0.5], ["In", "2d", 0, 0.5, 0.5], ["Se", "4i", 0.2606, 0, 0.7427], ["Se", "8j", 0.2411, 0.3397, 0.7425]], "relaxed_in": "r²SCAN+rVV10", "starting_structure": "a calculated one from the Alexandria database"}, "ground_state": {"method": "r²SCAN+rVV10", "program": "our DFT code", "energy_above_hull_meV_per_atom": 99, "magnetic_order": "antiferromagnetic"}, "notes_on_the_results": {"notes": ["The remaining notes are on the crystal's structure and ground state.", "In r²SCAN+rVV10, a gap as narrow as this crystal's is often half the real one, or less."]}, "run_times": {"this_property": ["Our DFT code, r²SCAN+rVV10 single point with Bader charges (24 atoms, 135 k-points, spin-polarised): 5.8 min on 16 vCPUs (Intel Xeon)."]}}